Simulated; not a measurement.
{"formula": "NdFeO3", "space_group": "Pnma", "property": "relaxed structure and ground state", "method": {"name": "AM05", "program": "VASP 6.6.1", "in_general": "The crystal is relaxed with density functional theory in VASP, a plane-wave PAW code, using AM05, a GGA functional, with spin. DFT starts from a learned potential's guess (PET-MAD or PET-OMat) where that lies near the starting structure, and from the starting structure too where the guess goes far. A few collinear magnetic orders are tried wherever a moment survives, and the relaxation keeps the starting symmetry unless such an order lowers it. All this is at 0 K, for perfectly ordered crystals, without zero-point energy, spin–orbit coupling, a Hubbard U or long-range dispersion forces. VASP gives the energies, forces and stresses, and our own optimiser moves the atoms and the cell, with the stress corrected for the finite cutoff.", "caveats": ["Holding 4f in the core can leave false steps in formation energy against La and Lu, which keep it in the valence. We haven't measured them in AM05. A frozen 4f shell overstates the lanthanides' contraction. In our r²SCAN tests against measured cells, insulators' volumes were typically 2% too large with Pr or Nd and 1 to 2% too small with Dy to Tm, against 0.5% too large with Y, La or Lu.", "Our PAW files hold the 4f electrons of Nd in the core, as those of a trivalent ion, so its 4f moments and levels are left out unless a method treats that shell by name."]}, "notes": ["Nd is calculated as trivalent, with its 4f electrons held in the core, so their moment and levels are left out.", "Holding 4f in the core can leave false steps in formation energy against La and Lu, which keep it in the valence. We haven't measured them in AM05. A frozen 4f shell overstates the lanthanides' contraction. In our r²SCAN tests against measured cells, insulators' volumes were typically 2% too large with Pr or Nd and 1 to 2% too small with Dy to Tm, against 0.5% too large with Y, La or Lu."], "values": {"volume_Å3_per_atom": 11.65, "density_g_per_cm3": 7.07, "band_gap_eV": 0.43, "least_direct_gap_eV": 0.43, "magnetic_order_without_4f_moments": "antiferromagnetic", "net_spin_moment_without_4f_moments_μB_per_formula_unit": 0.0, "largest_atomic_spin_moment_without_4f_moments_μB": 3.48}, "structure": {"cell": {"a": 5.627, "b": 7.69, "c": 5.386}, "sites": [["Nd", "4c", 0.0597, 0.25, 0.485], ["Fe", "4a", 0, 0, 0], ["O", "4c", 0.4752, 0.25, 0.589], ["O", "8d", 0.2033, 0.5472, 0.7038]], "relaxed_in": "AM05", "starting_structure": "a measured one from the Crystallography Open Database", "before_relaxation": {"space_group": "Pnma", "cell": {"a": 5.589, "b": 7.762, "c": 5.449}, "sites": [["Nd", "4c", 0.0491, 0.25, 0.4891], ["Fe", "4a", 0, 0, 0], ["O", "4c", 0.476, 0.25, 0.5866], ["O", "8d", 0.2051, 0.5459, 0.7045]]}}, "measured": ["Measured at 293 K: a = 5.589 Å, b = 7.762 Å and c = 5.449 Å (Streltsov and Ishizawa, Acta Crystallographica B, 1999; COD 2003124). The relaxed volume is 1.4% smaller. In the measured cell, the relaxed fractional coordinates put every atom within 0.07 Å of its measured place."], "notes_on_the_results": {"notes": ["Relaxed NdFeO₃: space group Pnma, 20 atoms in the primitive cell, 11.65 Å³ per atom, 7.07 g/cm³", "Neighbours: Nd has 8 O at 2.34 to 2.70 Å [1 more O at 3.13 Å]. Fe has 6 O (2 at 1.99, 2 at 2.00 and 2 at 2.03 Å) [FeO₆ octahedron]. O1 has 2 Fe at 1.99 Å (151° apart) and 2 Nd at 2.34 and 2.40 Å. O2 has 2 Fe at 2.00 and 2.03 Å (151° apart) and 3 Nd (1 at 2.38, 1 at 2.55 and 1 at 2.70 Å). The shortest Nd–Fe distance is 3.14 Å, Nd–Nd 3.78 Å and Fe–Fe 3.84 Å.", "Elemental O couldn't be calculated in AM05, so there is no formation energy.", "Magnetism: antiferromagnetic, with no net moment. Spins are opposed in all of the Fe–Fe pairs at 3.84 Å and in all at 3.89 Å. The spins form alternating (110) layers, 2.3 Å apart. The pairs that O bridges at over 140° are Fe–O–Fe at 3.84 Å (151°) and 3.89 Å (151°), all opposed. The moments within atomic spheres, whose radii are about 0.4 of each atom's shortest bond and so grow with it, are Fe ±3.48 μB. Nd's 4f moment is left out, since its 4f electrons are held in the core.", "This is the lowest state found from 30 collinear starts. On one structure close to the final one, rougher runs with fewer k-points give the states these energies in meV per Fe, by the share of Fe–Fe pairs that are opposed: this order (all at 3.84 Å and all at 3.89 Å), −124; none at 3.84 Å and all at 3.89 Å, −42; none at 3.84 Å and half at 3.89 Å, −2.6; half at 3.84 Å and half at 3.89 Å, −1.6; parallel, 0. With each relaxed and with the full k-points, this state lies 30 meV per Fe below parallel spins. The list leaves out further states, from +8.1 up. In the list, the states at −42, −2.6, −1.6 and 0 are metals.", "Band gap (AM05): 0.43 eV, direct, at the zone-boundary point k = (0, 0.5, 0.5). Here k is in the reciprocal axes of the conventional cell."]}, "run_times": {"this_calculation": ["The learned potential PET-OMat, first guess at the structure, which DFT may not use (20 atoms): 13 s on 4 vCPUs (AMD EPYC).", "VASP, AM05 single point, 38 runs: from 52 s (20 atoms, 24 k-points, spin-polarised, light settings) to 42 min (80 atoms, 16 k-points, spin-polarised, light settings) on 32 vCPUs, summing to 3.2 h.", "The learned potential PET-OMat, finite-difference Hessian to precondition DFT's relaxation, 7 runs: from 13 s to 21 s (both of those: 20 atoms) on 4 vCPUs (AMD EPYC), summing to 2.0 min.", "VASP, AM05 relaxation, 7 runs (spin-polarised): from 9.2 min (20 atoms, 216 k-points, 3 steps) to 1.7 h (40 atoms, 54 k-points, 8 steps) on 32 vCPUs, summing to 4.1 h.", "VASP, AM05 single point with band energies (20 atoms, 96 k-points, bands at 181 k-points, spin-polarised): 16 min on 32 vCPUs (Intel Xeon).", "Together these used 241 vCPU-hours."]}}